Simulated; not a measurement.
{"formula": "Nb5Mo4Ir", "space_group": "P4/mmm", "property": "relaxed structure and formation energy", "method": {"name": "r²SCAN", "program": "dft", "known_error": "On alloys and other crystals with few anions or none in our tests, it missed measured formation enthalpies by 0.05 eV per atom and volumes by 1.5% on average. Its competing phases and elements may have used any of our builds. Put on one zero, their energies agreed within 0.13 meV per atom in nine of ten, but about one magnetic run in fifty ended in another state."}, "notes": ["A learned potential took the relaxation's first steps, and DFT finished it. No distortion of lower symmetry was looked for, except any that an order of spins or orbitals brings, so the crystal may be unstable against one.", "The values with spin–orbit coupling rest on a further run, with no atom moved. All the others leave it out.", "The hull is built from a list of measured and predicted phases of these elements, in the same method. Most of those were relaxed by a learned potential and then loosely by DFT, which in a few left the potential's cell as it was.", "In our tests the cohesive energies of 22 transition metals missed by 0.4 eV per atom on average, and a compound carries its elements' errors in proportion.", "The states at the Fermi level are averaged over about 0.1 eV.", "A label such as Nb1 counts that element's sites, in the structure's order.", "The formation energy is relative to bcc Nb, bcc Mo and fcc Ir.", "Our list of phases has no other structure of this formula, so none was compared."], "values": {"formation_energy_eV_per_atom": -0.207, "energy_above_hull_meV_per_atom": 57, "cohesive_energy_eV_per_atom": 6.39, "band_gap_eV": 0.0, "states_at_fermi_level_per_eV_per_atom": 0.54, "unenhanced_sommerfeld_coefficient_mJ_per_K2_per_mol_of_atoms": 1.27, "density_g_per_cm3": 10.4, "volume_Å3_per_atom": 16.62, "magnetic_order": "none", "formation_energy_with_spin_orbit_eV_per_atom": -0.208, "band_gap_with_spin_orbit_eV": 0.0, "states_at_fermi_level_with_spin_orbit_per_eV_per_atom": 0.54, "dimensions_of_bonding": 3, "is_polar": false, "nearest_neighbours_Å": {"Nb–Mo": 2.75, "Nb–Ir": 2.79}, "neighbours": {"Nb1": "8 Mo at 2.79 Å and 6 Nb (4 at 3.22 and 2 at 3.23 Å)", "Nb2": "8 Mo at 2.80 Å and 6 Nb (1 at 3.16, 4 at 3.22 and 1 at 3.23 Å)", "Nb3": "4 Mo at 2.75 Å, 4 Ir at 2.79 Å and 6 Nb (1 at 3.16 and 5 at 3.22 Å)", "Mo1": "8 Nb (4 at 2.79 and 4 at 2.80 Å) and 6 Mo (1 at 3.21, 4 at 3.22 and 1 at 3.24 Å)", "Mo2": "8 Nb (4 at 2.75 and 4 at 2.80 Å), 1 Ir at 3.15 Å and 5 Mo (4 at 3.22 and 1 at 3.24 Å)", "Ir": "8 Nb at 2.79 Å, 2 Mo at 3.15 Å and 4 Ir at 3.22 Å"}, "lowest_mixture_of_other_formulas": [{"formula": "NbMo2", "space_group": "I4/mmm", "share_of_atoms": 0.6, "formation_energy_eV_per_atom": -0.114, "structure_is_from": "OQMD"}, {"formula": "Nb3Ir", "space_group": "Pm-3n", "share_of_atoms": 0.4, "formation_energy_eV_per_atom": -0.487, "structure_is_from": "the Materials Project"}], "energy_above_that_mixture_meV_per_atom": 57}, "structure": {"cell": {"a": 3.224, "c": 15.991}, "sites": [["Nb", "1a", 0, 0, 0], ["Nb", "2g", 0, 0, 0.2017], ["Nb", "2g", 0, 0, 0.3993], ["Mo", "2h", 0.5, 0.5, 0.1003], ["Mo", "2h", 0.5, 0.5, 0.3029], ["Ir", "1d", 0.5, 0.5, 0.5]], "relaxed_in": "r²SCAN", "before_relaxation": {"source": "a calculated one from the Alexandria database", "space_group": "P4/mmm", "cell": {"a": 3.241, "c": 16.041}, "sites": [["Nb", "1a", 0, 0, 0], ["Nb", "2g", 0, 0, 0.2017], ["Nb", "2g", 0, 0, 0.3996], ["Mo", "2h", 0.5, 0.5, 0.1003], ["Mo", "2h", 0.5, 0.5, 0.3029], ["Ir", "1d", 0.5, 0.5, 0.5]]}}, "notes_on_the_results": {"notes": ["No lower state came from starting with parallel or opposed spins."]}, "run_times": {"relaxation_and_ground_state": ["The learned potential PET-MAD, first guess at the structure, which DFT may not use (10 atoms): 16 s on 4 vCPUs (AMD EPYC).", "r²SCAN single point, 6 runs (10 atoms): from 10 s (256 k-points, light settings) to 20 s (256 k-points, spin-polarised, light settings) on 4 vCPUs (AMD EPYC), summing to 99 s.", "r²SCAN single point, 4 runs (20 atoms, 128 k-points, spin-polarised, light settings): 12 to 19 s each on 16 vCPUs (AMD EPYC), summing to 60 s.", "r²SCAN relaxation, 2 runs (10 atoms): 10 s (256 k-points, 5 steps) and 13 s (512 k-points, 4 steps) on 16 vCPUs (AMD EPYC).", "r²SCAN single point with band energies (10 atoms, 288 k-points, bands at 145 k-points): 9 s on 16 vCPUs (AMD EPYC).", "r²SCAN single point with density of states (10 atoms, 162 k-points, 1,296-point k-mesh for the density of states): 20 s on 4 vCPUs (AMD EPYC).", "r²SCAN+SOC single point with density of states (10 atoms, 162 k-points, 1,296-point k-mesh for the density of states): 30 s on 16 vCPUs (AMD EPYC).", "Together these used 42 vCPU-minutes."]}}